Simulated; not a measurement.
{"formula": "Zr6TaIr5", "space_group": "Cmmm", "property": "Mössbauer parameters", "of": {"nucleus": "193Ir"}, "method": {"name": "r²SCAN", "program": "dft", "known_error": "These runs use's own PAW data, which differ from the ground state's."}, "notes": ["Spin–orbit coupling is left out, which can move the gradients at and beside Ta and Ir. In our tests it moved some heavy elements' by next to nothing, and Bi's in Bi₂Se₃ by over half."], "values": {"sites": {"Ir1": {"isomer_shift_mm_per_s": 1.37, "quadrupole_splitting_mm_per_s": -3.1, "Vzz_1e21_V_per_m2": -20.1, "asymmetry": 0.03, "Vzz_axis": "along c"}, "Ir2": {"isomer_shift_mm_per_s": 1.47, "quadrupole_splitting_mm_per_s": 1.78, "Vzz_1e21_V_per_m2": 11.5, "asymmetry": 0.03, "Vzz_axis": "along c"}, "Ir3": {"isomer_shift_mm_per_s": 1.66, "quadrupole_splitting_mm_per_s": null}}, "mean_isomer_shift_mm_per_s": 1.53}, "structure": {"cell": {"a": 4.628, "b": 13.893, "c": 6.732}, "sites": [["Zr", "4k", 0, 0, 0.2528], ["Zr", "8n", 0, 0.3324, 0.2509], ["Ta", "2b", 0.5, 0, 0], ["Ir", "2c", 0.5, 0, 0.5], ["Ir", "4i", 0, 0.1683, 0], ["Ir", "4j", 0, 0.1676, 0.5]], "relaxed_in": "r²SCAN", "starting_structure": "a calculated one from the Alexandria database"}, "ground_state": {"method": "r²SCAN", "program": "dft", "energy_above_hull_meV_per_atom": 117, "magnetic_order": "none"}, "notes_on_the_results": {"notes": ["The parameters are for atoms at rest. Velocities are for the γ ray of 73 keV. The splitting has the sign of eQVzz, for the ground level's tabulated quadrupole moment Q of +751 mb (Stone, IAEA, INDC(NDS)-0833, 2021). A site's number counts its element's sites in the structure's order.", "At Ir3 the quadrupole splitting comes out as 0.19 mm/s in size. That isn't given as a value, since a coarser mesh of k-points changes it by 0.16 mm/s.", "By Löwdin's projections in the DFT code, Ir1's d orbitals hold 8.00 electrons, and dxy + dx²−y² − (dxz + dyz)/2 − dz² is +0.05, with z along the axis of Vzz; Ir2's d orbitals hold 7.97 electrons, and dxy + dx²−y² − (dxz + dyz)/2 − dz² is −0.11, with z along the axis of Vzz. These counts move charge from anions to cations, so they compare only between sites with like neighbours, and to about 0.03 electron. A positive imbalance makes Vzz more positive, but uneven p orbitals, which aren't counted, often outweigh it.", "The isomer shift is against Ir metal, from the density at the nucleus by a straight line that is fitted to the measured shifts of 7 sites. So few sites make the known error itself unsure, and five of them are complex ions, which we calculated in salts of our own choice."]}, "run_times": {"this_property": ["r²SCAN single point with electric field gradients (12 atoms, 900 k-points): 2.9 min on 4 vCPUs (Intel Xeon).", "r²SCAN single point with electric field gradients on a coarser k-mesh as a check (12 atoms, 432 k-points): 1.8 min on 4 vCPUs (Intel Xeon).", "r²SCAN single point (12 atoms, 432 k-points): 22 s on 16 vCPUs (Intel Xeon).", "Together these used 24 vCPU-minutes."]}}